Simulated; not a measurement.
{"formula": "CuAl7", "space_group": "Fm-3m", "property": "electric field gradients and quadrupole couplings", "method": {"name": "r²SCAN", "program": "dft", "known_error": "In our tests on 74 crystals, 83 quadrupole couplings of various elements lay typically 10% from the measured ones, and within 25% four times in five, though small ones can be far off."}, "notes": ["The gradients are for atoms at rest. Vzz is the tensor's principal value of largest size. A coupling is the size of eQVzz/h, for the isotope's tabulated quadrupole moment Q (Stone, IAEA, INDC(NDS)-0833, 2021). A site's number counts its element's sites in the structure's order."], "structure": {"cell": {"a": 7.876}, "sites": [["Cu", "4a", 0, 0, 0], ["Al", "4b", 0.5, 0.5, 0.5], ["Al", "24d", 0, 0.25, 0.25]], "relaxed_in": "r²SCAN", "starting_structure": "a calculated one from the Alexandria database"}, "values": {"sites": {"Cu": {"Vzz_1e21_V_per_m2": 0.0}, "Al1": {"Vzz_1e21_V_per_m2": 0.0}, "Al2": {"Vzz_1e21_V_per_m2": 0.48, "asymmetry": 0.38, "Vzz_axis": "along ⟨110⟩ (towards a neighbouring Cu)", "isotope": "27Al", "quadrupole_coupling_size_MHz": 1.7, "highest_NQR_line_MHz": 0.497}}}, "ground_state": {"method": "r²SCAN", "program": "dft", "energy_above_hull_meV_per_atom": 67, "magnetic_order": "none"}, "notes_on_the_results": {"notes": ["By Löwdin's projections, Al2's p orbital along the axis of Vzz holds 0.78 electrons, and the two across it 0.69 each on average. These counts move charge from anions to cations, so they compare only between sites with like neighbours, and to about 0.03 electron. In our tests an imbalance of under 0.2 electron followed the gradient poorly."]}, "run_times": {"this_property": ["r²SCAN single point with electric field gradients, 2 runs (8 atoms): 7 s (12×12×12 k-mesh) and 9 s (15×15×15 k-mesh) on 4 vCPUs (AMD EPYC).", "r²SCAN single point (8 atoms, 9×9×9 k-mesh): 6 s on 4 vCPUs (AMD EPYC).", "Together these used 88 vCPU-seconds."]}}